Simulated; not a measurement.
{"formula": "Ni3Zn2Al", "space_group": "P4/mmm", "property": "plasma frequency and Fermi velocity", "method": {"name": "r²SCAN", "program": "The DFT code and BoltzTraP2 26.3.1", "known_error": "In our tests on 28 metals, its plasma frequencies missed the measured ones by 13% in the median and were mostly too high, most of all in the magnets Fe and FeSn, at 1.7 and 2.6 times the measured."}, "notes": ["BoltzTraP2 interpolated the bands from 676 irreducible k-points. The sums over the Fermi surface are at 300 K, without spin–orbit coupling. The plasma frequency is Drude's, unscreened. All electrons are taken to have one mean free path λ, which isn't calculated. Correlations that make electrons heavier are left out."], "structure": {"cell": {"a": 2.755, "c": 9.196}, "sites": [["Ni", "1a", 0, 0, 0], ["Ni", "2g", 0, 0, 0.3383], ["Zn", "2h", 0.5, 0.5, 0.1671], ["Al", "1d", 0.5, 0.5, 0.5]], "relaxed_in": "r²SCAN", "starting_structure": "a calculated one from the Alexandria database"}, "values": {"plasma_frequency_eV": 5.73, "rms_fermi_velocity_1e5_m_per_s": 5.71, "resistivity_times_mean_free_path_1e-16_ohm_m2": 9.86, "lowest_plasma_frequency_eV": 4.85, "highest_plasma_frequency_eV": 7.16, "resistivity_times_mean_free_path_along_best_axis_1e-16_ohm_m2": 7.93, "resistivity_times_mean_free_path_along_worst_axis_1e-16_ohm_m2": 11.2}, "ground_state": {"method": "r²SCAN", "program": "dft", "energy_above_hull_meV_per_atom": 3, "magnetic_order": "none"}, "notes_on_the_results": {"notes": ["The plasma frequency is 4.85 eV in the ab plane and 7.16 along c, with a root mean square of 5.73. On their own k-mesh, these sums have 0.45 states per eV and atom at the Fermi level.", "The resistivity times λ is 11.2 × 10⁻¹⁶ Ω m² in the ab plane and 7.93 along c, with a harmonic mean of 9.86."]}, "run_times": {"this_property": ["r²SCAN single point with band energies, 4 runs (6 atoms, 588 k-points): from 10 s (bands at 112 k-points) to 17 s (bands at 320 k-points) on 4 vCPUs (AMD EPYC), summing to 58 s.", "r²SCAN single point with band energies (6 atoms, 588 k-points, bands at 676 k-points): 9 s on 16 vCPUs (AMD EPYC).", "BoltzTraP2, band interpolation and Boltzmann transport, 3 runs (6 atoms, 7 bands): from 14 s (112 irreducible k-points) to 20 s (676 irreducible k-points) on 4 vCPUs (AMD EPYC), summing to 50 s.", "Together these used 9.6 vCPU-minutes."]}}